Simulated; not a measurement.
{"formula": "BiCdO2Cl", "space_group": "P2_1/m", "property": "spin–orbit splittings at the band edges", "method": {"name": "r²SCAN with spin–orbit coupling", "program": "dft", "known_error": "In our tests on 11 semiconductors with no atom heavier than tellurium, r²SCAN's split-off energies were typically 5% under the measured ones (in Carrier and Wei, arXiv:cond-mat/0403409), while its gaps are usually too narrow, and its spin splittings have had only one test against measurement (Sakano et al., arXiv:1205.3005)."}, "notes": ["The bands, and so the gap, were made self-consistent with spin–orbit coupling, with no atom moved.", "The crystal has an inversion, which with time reversal keeps every level twofold, so no band's spins are split.", "Coordinates of k are in the reciprocal axes of the conventional cell.", "The remaining notes are on the crystal's structure and ground state.", "Without spin–orbit coupling, a wide gap in r²SCAN+rVV10 of an oxide of Bi is typically within about 10% of the measured edge of absorption."], "values": {"r²SCAN_gap_without_the_coupling_eV": 3.51, "r²SCAN_gap_with_the_coupling_eV": 3.41, "valence_top_at": "near k = (0.17, 0, 0.25)", "conduction_bottom_at": "zone-boundary point k = (0, 0, 0.5)", "valence_spin_splitting_meV": 0, "valence_spin_splitting_coefficient_α_eV_Å": 0, "conduction_spin_splitting_meV": 0, "conduction_spin_splitting_coefficient_α_eV_Å": 0}, "structure": {"cell": {"a": 6.035, "b": 4.132, "c": 7.586, "beta": 101.66}, "sites": [["Bi", "2e", 0.193, 0.25, 0.406], ["Cd", "2e", 0.1616, 0.25, 0.9083], ["O", "2e", 0.956, 0.25, 0.5921], ["O", "2e", 0.9876, 0.25, 0.1467], ["Cl", "2e", 0.5448, 0.25, 0.8171]], "relaxed_in": "r²SCAN+rVV10", "starting_structure": "a measured one from the Crystallography Open Database"}, "ground_state": {"method": "r²SCAN+rVV10", "program": "dft", "energy_above_hull_meV_per_atom": 0, "magnetic_order": "none"}, "notes_on_the_results": {"notes": ["Without the coupling, neither edge is a threefold level that lies clear of the other bands, so no split-off energy is given."]}, "run_times": {"this_property": ["r²SCAN single point, 2 runs (10 atoms): 11 s (48 k-points) and 17 s (200 k-points) on 4 vCPUs.", "r²SCAN single point with band energies (10 atoms, 48 k-points, bands at 121 k-points): 5 s on 16 vCPUs (AMD EPYC).", "r²SCAN single point with band energies (10 atoms, 48 k-points, bands at 41 k-points): 9 s on 4 vCPUs (Intel Xeon).", "r²SCAN+SOC single point with band energies (10 atoms, 48 k-points, with a search for the band edges over many further k-points): 8 s on 16 vCPUs (AMD EPYC).", "Together these used 5.9 vCPU-minutes."]}}